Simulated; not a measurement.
{"material": "amorphous Co₅₀Fe₃₆B₁₄", "nominal_atomic_percent": {"B": 14.0, "Co": 50.0, "Fe": 36.0}, "how_its_cells_were_made": "The learned potential PET-OMat-S 1.0 cooled 4 melts of about 100 atoms (starting temperature 2700 to 2800 K) at 74 to 76 K/ps, with its pressure corrected to DFT's, to 45% of their starting temperature, and then to 300 K in a few ps. VASP, in r²SCAN at one k-point, with collinear spin from a ferromagnetic start, then relaxed each glass's atoms and volume at 0 K. So fast a quench leaves more disorder than a real glass has, and the composition may really crystallise or unmix.", "cell": "Number 1 of 4. One cell's values scatter about the glass's.", "atoms_in_the_cell": {"B": 14, "Co": 50, "Fe": 36}, "structure": {"method": "A learned potential's quench, relaxed in r²SCAN by VASP.", "cubic_cell_side_angstrom": 10.163, "positions_angstrom": {"B": [[0.57, 4.68, 4.83], [1.85, 4.42, 3.68], [1.58, 6.42, 1.08], [7.24, 1.4, 7.35], [8.33, 9.98, 4.39], [7.29, 6.86, 3.09], [5.76, 1.95, 8.38], [2.07, 0.56, 1.98], [0.44, 1.06, 7.06], [2.97, 7.87, 3.98], [6.46, 5.58, 9.95], [4.4, 9.86, 6.82], [7.67, 9.13, 9.53], [8.14, 9.83, 2.69]], "Co": [[6.2, 5.21, 3.71], [6.93, 9.64, 5.88], [3.87, 1.1, 8.27], [0.75, 3.68, 9.53], [2.79, 5.52, 9.94], [10.09, 1.34, 9.24], [5.62, 2.98, 2.42], [6.54, 8.76, 3.53], [2.25, 1.58, 10.1], [4.71, 9.69, 4.77], [3.27, 6.24, 2.55], [0.73, 9.13, 6.76], [9.72, 8.62, 9.06], [6.52, 1.06, 3.98], [6.78, 3.41, 7.42], [3.58, 3.31, 9.62], [1.76, 2.46, 7.77], [1.92, 7.88, 9.62], [9.99, 6.47, 5.36], [8.99, 8.55, 5.74], [4.74, 4.81, 1.14], [8.95, 7.96, 3.5], [2.03, 4.27, 1.65], [3.94, 7.4, 0.45], [5.87, 6.86, 1.66], [0.23, 2.67, 5.57], [4.34, 8.52, 2.54], [8.59, 2.92, 0.94], [10.07, 7.6, 1.16], [6.97, 1.25, 1.66], [4.95, 4.96, 8.76], [3.07, 8.47, 6.02], [8.79, 0.13, 7.46], [5.49, 1.33, 6.32], [4.74, 0.6, 2.54], [4.1, 1.97, 4.37], [9.88, 5.11, 1.14], [2.57, 10.0, 3.85], [10.13, 3.7, 3.1], [4.82, 7.04, 4.36], [7.6, 8.17, 7.69], [0.44, 6.05, 9.31], [8.71, 5.53, 3.59], [0.97, 9.79, 0.51], [2.03, 8.28, 2.06], [1.09, 8.23, 4.55], [3.38, 9.82, 0.6], [2.58, 4.77, 7.76], [0.08, 0.41, 5.08], [8.05, 1.78, 5.55]], "Fe": [[9.15, 6.55, 7.45], [4.26, 3.16, 7.17], [8.35, 4.45, 5.76], [5.01, 1.46, 0.17], [7.82, 8.24, 1.39], [3.92, 4.26, 3.64], [6.33, 3.42, 10.05], [7.31, 6.82, 5.34], [0.29, 9.79, 2.8], [7.54, 1.35, 9.43], [3.96, 8.91, 8.64], [0.57, 2.06, 1.43], [9.08, 1.5, 3.2], [8.23, 6.75, 9.77], [5.95, 7.55, 9.29], [5.95, 3.32, 5.08], [8.59, 4.44, 9.06], [7.53, 5.08, 1.52], [3.79, 6.73, 7.89], [4.87, 5.32, 6.08], [2.47, 6.03, 5.2], [6.12, 9.96, 8.25], [8.9, 0.15, 0.8], [1.48, 7.08, 7.36], [5.82, 9.38, 0.69], [0.44, 4.64, 7.02], [2.51, 3.59, 5.61], [5.42, 7.94, 6.6], [1.68, 2.06, 3.66], [2.55, 0.91, 6.07], [3.34, 2.36, 1.9], [6.82, 5.8, 7.67], [0.83, 6.23, 3.1], [7.73, 3.34, 3.37], [1.76, 10.1, 8.46], [9.14, 2.63, 7.6]]}}, "density": {"method": "The volume that VASP's r²SCAN gave after the learned potential's quench.", "known_error": "Against 31 measured amorphous metals it was 3% high on average, and its root-mean-square error in a change was 9%.", "g_per_cm3": 8.08}}